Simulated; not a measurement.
{"what": "The passage of one O atom through monolayer h-BN with a four-atom hole (one B and its three neighbours).", "series": ["Non-metal atoms through monolayer h-BN with a four-atom hole (one B and its three neighbours) (the atom changes)", "O atoms through openings in monolayer h-BN (the opening changes)"], "method": "Plane-wave PAW DFT in VASP 6.6.1, with Gaussian smearing of 0.01 eV, and a correction of the energy for the cell's dipole. Structures, and every value that names no other method, are from r²SCAN+rVV10 on Γ alone, at its own lattice constant. Structures, paths and vibrations are on quicker settings (450 eV, coarser grids and softer datasets), and the values under energies are single points at 500 eV. At each minimum and top the next lower total moment was tried too. So was the next higher, if the free guest and the empty sheet have that much, if moments were opposed, or if the gap for turning a spin was under 1.2 eV. Where a low-lying state had two or more unpaired electrons on separate atoms, one start with those opposed was tried as well. The values of HSE06+D3(BJ), rev-vdW-DF2, RPBE+D3(0) are single points at those structures, from r²SCAN+rVV10's lowest spin state and any of another total within 0.4 eV, and not their own minima or saddles. D3 is added by the library dftd3, with no three-body term. The periodic cell is neutral, with one guest, and the sheet free-standing, with no substrate or field. Spin is collinear, with no spin–orbit coupling. Energies are static, with no zero-point or thermal terms, except where they say so.", "search": "The learned potential PET-MAD-S 1.6 proposed the structures: it dropped the atom on up to ten spots of each face (or of one, where they're alike) and put it at 16 random places in the sheet, all within 3.1 Å of the defect's middle. The minima and tops given here were then relaxed in r²SCAN+rVV10, with every atom free and the cell fixed, by our own optimiser. A hop's images were roughly relaxed across it, each with a spring to its proposed place, and its saddle was then converged with no spring. A saddle's order was tested only in the guest's own vibrations. The atom was also dropped into the widest channel in r²SCAN+rVV10 itself, and straight over the potential's best landing if that lay within the sheet and no other drop had reached it. The path is the lowest over all those hops, which may be joined through copies by symmetry. Hops that looked far lower than the highest weren't climbed. No path was tried on which the atom stays behind in place of one of the sheet's, or carries one away, so a lower route may exist.", "lab_check": "This kind missed its only measured barrier: r²SCAN+rVV10 gives 4.2 eV for H through flat graphene, four times the 1.0 eV that one lab infers for it (Sun et al., arXiv:1912.09220), perhaps of another process. H's binding to graphene is within 3% of a value inferred from its lifetime on graphite, and Si's bond in graphene's vacancy within 4% of its imaged length. Six of seven observed sites or moments are right. The exception is H on h-BN, which is seen on B in a thin film, and here rests unbonded. Nothing is checked for the chalcogenides, or for a barrier at a defect.", "known_errors": "The search can miss a lower path or minimum. Two random cases that were searched again, harder and from another seed, gave the same within 1 meV, which is too few to say how often. The cell's size is still untested for atoms. The other functionals are at the main one's lattice constant, so part of their spread is strain. In graphene and h-BN, RPBE gains about 0.8 eV for each Å by which the sheet's bonds lengthen in all, which can be most of a low barrier, and rev-vdW-DF2 a third of that. ", "definitions": "A minimum counts if the guest has pulled none of the sheet's atoms from its place and lies within 3.9 Å of the defect's axis, or else only where no other was found. A landing is the lowest such one that an atom dropped from that side relaxed into, which can lie within the sheet, or any lower one on the paths at over 0.5 Å from the middle on that side, if the way from there has the same top. A barrier is the path's top over that landing, so it leaves out the energy to get away again afterwards. The binding energy is the free atom's and the empty sheet's, less that of the deepest minimum that counts, which needn't lie on the path. A height is over the sheet's middle plane, as that lies about the atom. ", "empty_sheet": {"cell": "B35N33", "lattice_constant_A": 2.498, "faces_are_alike": true, "widest_straight_channel_radius_to_the_nuclei_A": 2.34, "buckling_A": 0.0, "cell_moment_muB": 0, "gap_between_the_cells_levels_at_Γ_eV": {"r²SCAN+rVV10": 4.22, "HSE06+D3(BJ)": 4.97}, "about": "It was relaxed from the lowest form that an earlier search, in our DFT code, had found from starts near the plain cut. One whose atoms have hopped to other sites could be lower.", "largest_move_as_the_opening_relaxed_A": 0.27}, "free_atom_moment_muB": {"r²SCAN+rVV10": 2.0, "HSE06+D3(BJ)": 2.0, "rev-vdW-DF2": 2.0, "RPBE+D3(0)": 2.0}, "outcome": "From above the atom relaxes as far as it does from below, so no barrier was found on the way in. What holds it back is the depth of its minimum. In r²SCAN+rVV10 the opening holds the atom 7.8 eV more tightly than the perfect sheet's face does, so getting away costs more than passing.", "energies": {"barrier_from_above_eV": {"r²SCAN+rVV10": 0.0}, "binding_energy_eV": {"r²SCAN+rVV10": 9.36, "HSE06+D3(BJ)": 9.28, "rev-vdW-DF2": 9.27, "RPBE+D3(0)": 8.7}, "deepest_minimum_over_half_a_molecule_of_O₂_eV": {"r²SCAN+rVV10": -6.56, "HSE06+D3(BJ)": -6.6, "rev-vdW-DF2": -6.21, "RPBE+D3(0)": -5.81}, "deepest_minimum_over_an_adatom_on_the_perfect_sheet_eV": {"r²SCAN+rVV10": -7.82, "HSE06+D3(BJ)": -7.88, "rev-vdW-DF2": -7.34, "RPBE+D3(0)": -7.09}}, "agreement": {"binding_energy": "The 4 functionals span 0.66 eV (7% of r²SCAN+rVV10's value), and agree on the sign."}, "landing_from_above": {"height_A": -0.01, "nearest_neighbours_A": {"B": [1.37, 1.38]}, "moment_in_the_guest's_paw_sphere_muB": 0.0, "guest_bader_charge_e": -1.61, "largest_move_of_a_sheet_atom_A": 0.22, "cell_moment_muB": 0, "gap_between_the_cells_levels_at_Γ_eV": {"r²SCAN+rVV10": 4.14, "HSE06+D3(BJ)": 4.9}}, "held_in_the_widest_channel": {"about": "In r²SCAN+rVV10 on the quicker settings, with the atom held at the height at which that is narrowest, and all else roughly relaxed on a spring. It needn't be a minimum or a saddle.", "over_the_free_atom_eV": -0.32}, "structures": {"about": "Cartesian positions in Å, from r²SCAN+rVV10, of the guest and then of 24 of the sheet's atoms about its way.", "cell": [[14.99, 0.0, 0.0], [-7.495, 12.982, 0.0], [0.0, 0.0, 14.0]], "empty": ["B -1.00 2.12 0.00", "B -2.47 4.29 0.00", "N -1.22 3.57 0.00", "B 1.34 -1.93 0.00", "N 2.48 -2.84 0.00", "B 2.34 -0.20 0.00", "N 3.70 -0.73 0.00", "B 1.00 2.12 0.00", "N 2.26 1.31 0.00", "B 0.00 4.33 0.00", "N 1.22 3.57 0.00", "B 3.75 -2.17 0.00", "B 3.61 2.08 0.00", "B 2.47 4.29 0.00", "N 3.70 3.55 0.00", "N -3.70 -0.73 0.00", "B -3.75 -2.17 0.00", "N -2.48 -2.84 0.00", "B -2.34 -0.20 0.00", "B -3.61 2.08 0.00", "N -2.26 1.30 0.00", "N -3.70 3.55 0.00", "B -1.34 -1.93 0.00", "N 0.00 -2.61 0.00"], "landing_from_above": ["O 0.00 1.47 -0.01", "B -1.22 2.11 0.00", "B -2.50 4.30 0.00", "N -1.25 3.56 0.00", "B 1.35 -1.90 0.00", "N 2.49 -2.83 -0.01", "B 2.41 -0.19 0.00", "N 3.75 -0.74 -0.01", "B 1.22 2.11 -0.01", "N 2.42 1.31 0.00", "B 0.00 4.29 -0.01", "N 1.25 3.56 -0.01", "B 3.77 -2.18 -0.01", "B 3.70 2.09 0.00", "B 2.50 4.30 0.00", "N 3.73 3.56 0.00", "N -3.75 -0.74 0.01", "B -3.77 -2.18 0.00", "N -2.49 -2.83 0.00", "B -2.41 -0.19 0.00", "B -3.70 2.09 0.00", "N -2.42 1.31 0.00", "N -3.73 3.56 0.00", "B -1.35 -1.90 0.00", "N 0.00 -2.58 0.00"]}, "run_times": ["r²SCAN+rVV10 relaxations of the perfect sheet's unit in VASP, at eight lattice constants (2 atoms): 412 s on 8 vCPUs (AMD EPYC).", "r²SCAN+rVV10 relaxation in VASP, with any trials of other spin states, 6 runs (68 to 69 atoms): 303 to 8,484 s each on 16 vCPUs (AMD EPYC, Intel Xeon).", "a search for resting places and paths, by the learned potential PET-MAD-S 1.6 (69 atoms): 77 s on 8 vCPUs (Intel Xeon).", "r²SCAN+rVV10 relaxation of one image across its path, in VASP (69 atoms): 1,560 s on 16 vCPUs (AMD EPYC).", "single points in VASP, with any trials of other spin states, by r²SCAN+rVV10, rev-vdW-DF2, RPBE+D3(0), 2 runs (68 to 69 atoms): 422 to 1,006 s each on 16 vCPUs (AMD EPYC, Intel Xeon).", "single points in VASP, with any trials of other spin states, by r²SCAN+rVV10, HSE06+D3(BJ), 2 runs (68 to 69 atoms): 208 to 581 s each on 32 vCPUs (AMD EPYC).", "single points in VASP, with any trials of other spin states, by r²SCAN+rVV10, rev-vdW-DF2, RPBE+D3(0), 2 runs (1 to 2 atoms): 364 to 375 s each on 8 vCPUs (AMD EPYC, Intel Xeon).", "single points in VASP, with any trials of other spin states, by r²SCAN+rVV10, HSE06+D3(BJ), 2 runs (1 to 2 atoms): 312 to 446 s each on 8 vCPUs (AMD EPYC).", "single points in VASP, with any trials of other spin states, by r²SCAN+rVV10 (1 atoms): 135 s on 8 vCPUs (AMD EPYC).", "r²SCAN+rVV10 relaxation in VASP, with any trials of other spin states (2 atoms): 500 s on 8 vCPUs (AMD EPYC)."]}